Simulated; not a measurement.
{"formula": "K2CuGa3Se6", "space_group": "C2/c", "property": "relaxed structure and ground state", "method": {"name": "rVV10", "program": "VASP 6.6.1", "in_general": "The crystal is relaxed with density functional theory in VASP, a plane-wave PAW code, using rVV10, a nonlocal van der Waals functional, with spin. DFT starts from a learned potential's guess (PET-MAD or PET-OMat) where that lies near the starting structure, and from the starting structure too where the guess goes far. A few collinear magnetic orders are tried wherever a moment survives, and the relaxation keeps the starting symmetry unless such an order lowers it. All this is at 0 K, for perfectly ordered crystals, without zero-point energy, spin–orbit coupling or a Hubbard U. VASP gives the energies, forces and stresses, and our own optimiser moves the atoms and the cell, with the stress corrected for the finite cutoff."}, "structure": {"cell": {"a": 11.19, "b": 11.21, "c": 20.904, "beta": 97.74}, "sites": [["K", "8f", 0.0861, 0.1921, 0.0812], ["K", "8f", 0.1704, 0.4336, 0.4187], ["Cu", "8f", 0.2504, 0.3131, 0.2501], ["Ga", "4e", 0, 0.0584, 0.25], ["Ga", "4e", 0, 0.5675, 0.25], ["Ga", "8f", 0.034, 0.1873, 0.8833], ["Ga", "8f", 0.217, 0.4368, 0.6173], ["Se", "8f", 0.0898, 0.2961, 0.5458], ["Se", "8f", 0.0997, 0.4325, 0.1799], ["Se", "8f", 0.1147, 0.0558, 0.6788], ["Se", "8f", 0.1345, 0.1938, 0.32], ["Se", "8f", 0.151, 0.3185, 0.821], ["Se", "8f", 0.193, 0.0779, 0.9543]], "relaxed_in": "rVV10", "starting_structure": "a measured one from the Crystallography Open Database", "before_relaxation": {"space_group": "C2/c", "cell": {"a": 11.031, "b": 11.05, "c": 20.808, "beta": 97.71}, "sites": [["K", "8f", 0.0847, 0.1906, 0.0797], ["K", "8f", 0.1667, 0.4371, 0.4196], ["Cu", "8f", 0.2499, 0.3129, 0.2504], ["Ga", "4e", 0, 0.0569, 0.25], ["Ga", "4e", 0, 0.5678, 0.25], ["Ga", "8f", 0.0323, 0.1871, 0.8809], ["Ga", "8f", 0.2174, 0.4381, 0.6202], ["Se", "8f", 0.0854, 0.302, 0.5499], ["Se", "8f", 0.101, 0.4343, 0.1808], ["Se", "8f", 0.1129, 0.0582, 0.6795], ["Se", "8f", 0.1355, 0.1903, 0.3184], ["Se", "8f", 0.1479, 0.3168, 0.8204], ["Se", "8f", 0.1862, 0.0725, 0.9505]]}}, "values": {"volume_Å3_per_atom": 27.07, "density_g_per_cm3": 4.22, "formation_energy_eV_per_atom": -0.785, "band_gap_eV": 0.88, "least_direct_gap_eV": 0.88, "magnetic_order": "none"}, "measured": ["Measured at an unlisted temperature: a = 11.031 Å, b = 11.050 Å, c = 20.808 Å and β = 97.71° (Ma et al., Inorganic Chemistry, 2003; COD 4313156). The relaxed volume is 3.4% larger. In the measured cell, the relaxed fractional coordinates put every atom within 0.13 Å of its measured place."], "notes_on_the_results": {"notes": ["Relaxed K₂CuGa₃Se₆: space group C2/c, 48 atoms in the primitive cell, 27.07 Å³ per atom, 4.22 g/cm³", "Neighbours: K1 and K2 have 7 Se at 3.30 to 3.72 Å [1 more Se at 4.34 Å]. Cu has 4 Se (2 at 2.46 and 2 at 2.47 Å) [CuSe₄ tetrahedron, angles 106 to 116°]. Ga1, Ga2, Ga3 and Ga4 have 4 Se at 2.45 to 2.48 Å [GaSe₄ tetrahedron, angles 103 to 117°]. Se1 and Se6 have 2 Ga at 2.48 Å (106° apart) and 3 K (2 at 3.30 to 3.31 and 1 at 3.72 Å). Se2, Se3, Se4 and Se5 have 2 Ga at 2.45 to 2.47 Å, 1 Cu at 2.46 to 2.47 Å and 2 K at 3.35 to 3.44 Å. The shortest Ga–Ga distance is 3.90 Å, Cu–Ga 3.92 Å, K–K 3.95 Å and K–Cu 3.99 Å.", "Formation energy: −0.785 eV per atom, from bcc K (space group Im-3m), fcc Cu (space group Fm-3m), α-Ga (space group Cmce) and trigonal Se (space group P3_121).", "Magnetism: no moments survive from a start with parallel spins.", "Band gap (rVV10): 0.88 eV, direct, at Γ."]}, "run_times": {"this_calculation": ["The learned potential PET-MAD, first guess at the structure, which DFT may not use (48 atoms): 14 s on 4 vCPUs (AMD EPYC).", "VASP, rVV10 single point, 3 runs (48 atoms): from 8.8 min (18 k-points) to 13 min (32 k-points) on 32 vCPUs (Intel Xeon), summing to 32 min.", "The learned potential PET-OMat, finite-difference Hessian to precondition DFT's relaxation (48 atoms): 15 s on 4 vCPUs (AMD EPYC).", "VASP, rVV10 relaxation (48 atoms, 9 k-points, 4 steps): 19 min on 32 vCPUs (Intel Xeon).", "VASP, rVV10 single point with band energies (48 atoms, 18 k-points, bands at 64 k-points): 33 min on 32 vCPUs (AMD EPYC).", "Together these used 45 vCPU-hours."]}}